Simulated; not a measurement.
{"formula": "CaNiIr2Al4", "space_group": "R-3m", "property": "Mössbauer parameters", "of": {"nucleus": "193Ir"}, "method": {"name": "r²SCAN", "program": "dft", "known_error": "These runs use the DFT code's usual PAW data, as the ground state did."}, "notes": ["The hyperfine field rests on the calculated magnetic order, leaves out its orbital and dipolar parts, which can be as large, and isn't given as a value. It has hardly been tested at this nucleus, and may be several times off.", "Spin–orbit coupling is left out, which can move the gradients at and beside Ir. In our tests it moved some heavy elements' by next to nothing, and Bi's in Bi₂Se₃ by over half.", "The gradients are those of the magnetic state, whose order, uneven filling of the orbitals or slight distortion can give a site a gradient or an asymmetry that the structure's symmetry forbids."], "caution": "The crystal's structure or ground state is in some doubt; see the notes after the results.", "structure": {"cell": {"a": 4.173, "c": 26.45}, "sites": [["Ca", "3a", 0, 0, 0], ["Ni", "3b", 0, 0, 0.5], ["Ir", "6c", 0, 0, 0.2318], ["Al", "6c", 0, 0, 0.1348], ["Al", "6c", 0, 0, 0.4094]], "relaxed_in": "r²SCAN", "starting_structure": "a calculated one from the Alexandria database"}, "values": {"sites": {"Ir": {"isomer_shift_mm_per_s": 0.89, "quadrupole_splitting_mm_per_s": 0.1, "contact_hyperfine_field_T": null}}}, "ground_state": {"method": "r²SCAN", "program": "dft", "energy_above_hull_meV_per_atom": 80, "magnetic_order": "ferromagnetic", "kind_of_order_is_decided_in_this_method": false}, "notes_on_the_results": {"notes": ["The parameters are for atoms at rest. Velocities are for the γ ray of 73 keV. The splitting has the sign of eQVzz, for the ground level's tabulated quadrupole moment Q of +751 mb (Stone, IAEA, INDC(NDS)-0833, 2021).", "At Ir, a coarser mesh of k-points changes the quadrupole splitting by 0.03 mm/s.", "So its gradient, in 10²¹ V/m², isn't given as a value: Vzz = +0.64 along c (towards a neighbouring Al) and η = 0.", "At Ir the calculation gives a contact hyperfine field of +32.4 T, counted as positive along the crystal's net spin moment.", "By Löwdin's projections in the DFT code, Ir's d orbitals hold 8.25 electrons, and dxy + dx²−y² − (dxz + dyz)/2 − dz² is 0.00, with z along the axis of Vzz. These counts move charge from anions to cations, so they compare only between sites with like neighbours, and to about 0.03 electron. A positive imbalance makes Vzz more positive, but uneven p orbitals, which aren't counted, often outweigh it.", "The isomer shift is against Ir metal, from the density at the nucleus by a straight line that is fitted to the measured shifts of 7 sites. So few sites make the known error itself unsure, and five of them are complex ions, which we calculated in salts of our own choice.", "The remaining notes are on the crystal's structure and ground state.", "The magnetic order is undecided, since a rougher run with opposed spins, which are slight within the atomic spheres, ended near or below parallel spins and wasn't followed up. DFT often gives a metal weak moments that the real one lacks, so this one's may not be real."]}, "run_times": {"this_property": ["r²SCAN single point with electric field gradients (8 atoms, 3,200 k-points, spin-polarised): 96 s on 16 vCPUs (Intel Xeon).", "r²SCAN single point with electric field gradients on a coarser k-mesh as a check (8 atoms, 1,350 k-points, spin-polarised): 64 s on 4 vCPUs (Intel Xeon).", "r²SCAN single point (8 atoms, 722 k-points, spin-polarised): 16 s on 16 vCPUs (AMD EPYC).", "Together these used 34 vCPU-minutes."]}}